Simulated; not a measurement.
{"formula": "ZrTiCo", "space_group": "Imma", "property": "orbital make-up of the electronic states", "method": {"name": "r²SCAN, with Löwdin's projections of the states", "program": "our DFT code", "known_error": "In our tests on 61 crystals, our DFT code and VASP agreed within 0.05 eV on a centre and 1 point on a share nine times in ten, but another choice of orbitals often changes a share by 10 to 60% of itself, and typically moves a centre by 0.1 eV, or by 0.3 for an early metal's d and 0.7 for a metal's p."}, "notes": ["Our DFT code projects the states on free atoms' orbitals, made orthogonal by Löwdin's method, and our own script averages over energy, so counts and shares are approximate.", "A shell's centre is the mean energy of the middle 80% of its filled states, over all its element's atoms, and its marks are the means around their 10% and 90% points. Its count includes its share of the bonds, so a formally empty shell has one too.", "Energies are from the Fermi level, and states are counted down to −12 eV, or −17 for Zr 4d and Ti 3d. A shell may have gaps between its marks, so its centre is a mean and needn't be a level. Weight in a distant band can pull a mark far out, and the centre too.", "Densities of states are of both spins, and are converged to about 5%, except beside narrow peaks and in dips. Those at the Fermi level are averaged over about 0.1 eV, so beside a steep edge they take in its tail.", "The rest of the states lies in shells that aren't named, such as most elements' outer s, or in no orbital, as between the atoms. Most metals' empty p shells aren't projected on, so their neighbours' counts and shares take in part of that weight.", "The remaining notes are on the crystal's structure and ground state.", "r²SCAN puts the magnetic metals Cr, Fe and Co too low in energy beside many of their compounds, so one that has been made can seem unstable, most of all where that element is among its competing phases."], "caution": "The crystal's structure or ground state is in some doubt; see the notes after the results.", "structure": {"cell": {"a": 5.31, "b": 5.46, "c": 6.674}, "sites": [["Zr", "4e", 0, 0.25, 0.609], ["Ti", "4a", 0, 0, 0], ["Co", "4c", 0.25, 0.25, 0.25]], "relaxed_in": "r²SCAN", "starting_structure": "a calculated one from the Alexandria database"}, "values": {"filled_shells": {"Zr 4d": {"electrons_per_atom": 3.2, "centre_eV": -1.82, "lower_mark_eV": -3.6, "upper_mark_eV": -0.4}, "Ti 3d": {"electrons_per_atom": 2.9, "centre_eV": -1.66, "lower_mark_eV": -3.3, "upper_mark_eV": -0.4}, "Co 3d": {"electrons_per_atom": 7.9, "centre_eV": -1.99, "lower_mark_eV": -3.1, "upper_mark_eV": -1.0}}, "states_at_the_fermi_level_per_eV_per_atom": 0.71, "mean_states_per_eV_per_atom_in_ranges_from_the_fermi_level": {"−1.5 to 0 eV": 1.22, "−0.3 to 0 eV": 0.83, "0 to 0.3 eV": 0.74, "0 to 1.5 eV": 1.16}, "shares_at_the_fermi_level_percent": {"Ti 3d": 35, "Zr 4d": 32, "Co 3d": 17, "the rest": 15}, "states_at_the_fermi_level_per_eV_per_atom_of_its_element": {"Zr 4d": 0.69, "Ti 3d": 0.75, "Co 3d": 0.37}}, "ground_state": {"method": "r²SCAN", "program": "our DFT code", "energy_above_hull_meV_per_atom": 62, "magnetic_order": "antiferromagnetic", "kind_of_order_is_decided_in_this_method": false}, "notes_on_the_results": {"notes": ["Within 1.5 eV of the Fermi level the density of states, per eV and atom and averaged over about 0.1 eV, is highest (1.94) at −1.40 eV. Within 1.5 eV of the Fermi level it is lowest (0.70) at +0.05 eV.", "The remaining notes are on the crystal's structure and ground state.", "The magnetic order is undecided, since the lowest states are too close to rank with confidence. DFT often gives a metal weak moments that the real one lacks, so this one's may not be real."]}, "run_times": {"this_property": ["Our DFT code, r²SCAN single point with density of states (12 atoms, 294 k-points, 1,560-point k-mesh for the density of states, spin-polarised): 44 s on 16 vCPUs (AMD EPYC)."]}}